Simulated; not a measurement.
{"material": "an amorphous solid of 35.0% As, 65.0% Se by atoms", "nominal_atomic_percent": {"As": 35.0, "Se": 65.0}, "how_its_cells_were_made": "A learned potential (a NEP) cooled 6 melts of about 99 atoms (starting temperature 1200 K) at 0.7 K/ps, under 0.3 GPa, and another, PET-MAD, annealed them. VASP, in r²SCAN+rVV10 without spin, then relaxed each glass's atoms and volume at 0 K. The melts were cooled under a load, which was chosen to bring six trial glasses near their measured densities. So fast a quench leaves more disorder than a real glass has, and the composition may really crystallise or unmix.", "cell": "Number 5 of 6. One cell's values scatter about the glass's.", "atoms_in_the_cell": {"As": 36, "Se": 66}, "structure": {"method": "A learned potential's quench, last relaxed in r²SCAN+rVV10 by our DFT code.", "cubic_cell_side_angstrom": 14.347, "positions_angstrom": {"As": [[14.26, 4.98, 1.7], [6.88, 2.59, 11.08], [12.85, 12.6, 1.23], [10.05, 4.61, 13.77], [4.42, 5.3, 4.94], [0.28, 1.43, 1.2], [7.26, 8.57, 8.42], [11.18, 1.24, 8.74], [10.33, 1.36, 0.61], [4.28, 10.85, 4.61], [9.76, 10.66, 6.44], [5.79, 0.85, 13.93], [5.85, 10.01, 9.94], [1.87, 2.25, 5.96], [13.87, 13.4, 4.41], [6.44, 0.36, 8.47], [4.57, 6.44, 9.35], [2.83, 7.26, 1.05], [9.84, 13.31, 12.07], [9.52, 6.58, 11.02], [9.35, 6.37, 7.48], [1.08, 8.99, 5.52], [3.86, 13.83, 10.42], [12.33, 10.22, 3.77], [5.48, 8.98, 13.62], [4.52, 2.35, 3.4], [1.01, 6.91, 8.77], [11.3, 5.54, 3.57], [3.4, 13.58, 6.94], [13.33, 3.63, 9.75], [8.0, 6.63, 4.5], [2.19, 12.52, 13.04], [12.45, 3.21, 5.76], [12.41, 8.41, 7.32], [0.92, 8.9, 12.77], [6.27, 12.97, 2.35]], "Se": [[4.38, 6.84, 13.59], [3.1, 4.35, 3.17], [8.0, 11.29, 2.95], [13.45, 3.27, 0.2], [8.42, 2.0, 2.03], [6.78, 2.81, 0.59], [1.21, 5.92, 14.23], [10.8, 13.15, 8.87], [3.24, 12.1, 8.85], [2.3, 2.26, 0.19], [8.7, 5.01, 9.37], [3.13, 8.78, 4.19], [5.37, 3.14, 5.54], [8.15, 13.53, 5.45], [11.71, 6.14, 7.86], [11.57, 9.71, 12.54], [2.9, 8.21, 9.54], [10.6, 9.58, 8.44], [14.33, 2.5, 4.45], [13.9, 8.83, 9.18], [8.11, 5.64, 12.74], [4.28, 11.69, 2.3], [11.48, 5.63, 12.13], [6.7, 8.46, 11.6], [10.43, 9.02, 4.79], [0.05, 3.75, 7.67], [8.81, 4.73, 5.81], [5.95, 13.95, 4.57], [12.97, 11.47, 5.69], [8.53, 11.31, 12.0], [0.96, 6.73, 6.31], [3.72, 0.44, 0.82], [0.53, 12.25, 2.52], [2.34, 11.92, 5.53], [7.35, 10.18, 6.65], [13.69, 14.23, 13.93], [5.6, 7.21, 7.3], [6.91, 9.23, 2.7], [0.93, 4.07, 11.19], [9.27, 6.23, 2.48], [4.51, 12.38, 12.22], [13.95, 8.42, 3.7], [9.85, 2.34, 12.83], [12.15, 12.02, 12.17], [4.78, 2.29, 12.3], [6.07, 5.88, 3.27], [13.16, 1.22, 10.07], [1.74, 14.32, 11.52], [7.81, 11.49, 9.72], [1.36, 0.38, 7.44], [1.14, 10.93, 11.51], [7.4, 0.24, 10.71], [11.39, 3.17, 3.38], [9.53, 13.43, 0.08], [3.15, 4.85, 8.22], [7.49, 8.49, 0.55], [11.91, 13.91, 3.04], [2.1, 9.52, 0.43], [11.9, 0.95, 6.43], [8.22, 0.98, 6.94], [5.92, 2.68, 8.84], [2.83, 0.81, 4.15], [13.27, 9.41, 14.1], [12.28, 6.32, 1.47], [12.74, 12.33, 9.87], [2.78, 3.33, 10.0]]}}, "density": {"method": "The volume that VASP's r²SCAN+rVV10 gave after the learned potential's quench.", "known_error": "It was about 4% under the measured density in 32 chalcogenide glasses and films.", "g_per_cm3": 4.45}, "thermal_conductivity": {"method": "Calculated by the harmonic theory of Allen and Feldman, in r²SCAN+rVV10 without spin, by our plane-wave PAW DFT code. That relaxed the cell's atoms again at its volume, to 0.003 eV/Å, and found its force constants by perturbation theory, at 300 eV and Γ. They were interpolated to 4×4×4 wavevectors, with the long-ranged forces of the Born charges. A mode's diffusivity sums its couplings to the others by the heat flux, and we gave that sum's delta function a Gaussian's standard deviation of 0.37 meV, which is four spacings of the lower half of the modes. The modes have Bose–Einstein statistics, and the structure is frozen at every temperature. Anharmonicity, the long free paths of sound waves, any electrons' heat and a film's interfaces are left out.", "known_error": "It usually reads low, and it failed its check on changes. For about 35 chalcogenide glasses and films at room temperature, it gave a median of about 0.75 of the measured value, and 0.6 to 1.15 for eight in ten. Most bulk selenides read about 0.7, as did Ge₂Sb₂Te₅, the best-measured film, while one laboratory's films and two Te-rich glasses mostly read high. It followed the changes among bulk Ge–Ga–Se glasses, but among like tellurides it did worse than assuming none. Other temperatures are unchecked, and many such glasses soften or crystallise below 600 K.", "at_300_k_w_per_m_k": 0.156, "along_x_y_and_z_at_300_k_w_per_m_k": [0.171, 0.154, 0.143], "by_temperature_w_per_m_k": {"100 K": 0.138, "150 K": 0.148, "200 K": 0.152, "250 K": 0.154, "300 K": 0.156, "400 K": 0.157, "500 K": 0.158, "600 K": 0.158}}, "dielectric_response": {"method": "Perturbation theory in r²SCAN+rVV10 by our DFT code, on one shifted k-point, with the ions' part from the harmonic modes at Γ. One soft mode can dominate that part in a cell.", "known_error": "These weren't checked against measurements, and defect levels in a quenched cell's gap can inflate them. In 99 chalcogenide cells the electronic constant was a median 6% above that of a method in VASP, and the static one 9%.", "electronic_dielectric_constant": 8.45, "static_dielectric_constant": 12.2, "mean_born_charges_e": {"As": 1.81, "Se": -0.99}}, "run_times": ["r²SCAN+rVV10 relaxation, perturbation theory with a field and Allen–Feldman sums in our DFT code (102 atoms): 1,216 s on 16 vCPUs (AMD EPYC)."]}